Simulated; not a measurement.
{"formula": "Cu12Mo3O16(SO4)5", "space_group": "Pm", "property": "band gap", "method": {"name": "HSE06, without phonons or spin–orbit coupling", "program": "dft", "known_error": "In our tests on nine magnetic oxides of copper, HSE06's gap was always wider than the measured one, by 1.4 eV on average."}, "notes": ["The least direct gap is taken within one spin.", "Excitations within a partly filled d shell can absorb light far below this gap.", "Coordinates of k are in the reciprocal axes of the conventional cell.", "The remaining notes are on the crystal's structure and ground state.", "r²SCAN can choose the wrong magnetic order, or give one to a crystal that really has none."], "caution": "The crystal's structure or ground state is in some doubt; see the notes after the results.", "values": {"band_gap_eV": 2.88, "gap_type": "between opposite spins", "valence_top_at": "Γ", "conduction_bottom_at": "Γ", "least_direct_gap_eV": 2.97, "least_direct_gap_at": "zone-boundary point k = (0, 0, 0.5)", "sizes_of_the_largest_moments_within_atomic_spheres_μB": {"Cu": 0.78, "O": 0.14}}, "structure": {"cell": {"a": 7.386, "b": 6.787, "c": 13.359, "beta": 90.13}, "sites": [["Cu", "1a", 0, 0, 0], ["Cu", "1a", 0.1456, 0, 0.2157], ["Cu", "1a", 0.4702, 0, 0.8344], ["Cu", "1a", 0.6462, 0, 0.619], ["Cu", "1b", 0.161, 0.5, 0.5058], ["Cu", "1b", 0.4716, 0.5, 0.1168], ["Cu", "1b", 0.6658, 0.5, 0.3332], ["Cu", "1b", 0.9897, 0.5, 0.7285], ["Cu", "2c", 0.3179, 0.2507, 0.6699], ["Cu", "2c", 0.8168, 0.2537, 0.1612], ["Mo", "1a", 0.0612, 0, 0.4729], ["Mo", "1a", 0.5612, 0, 0.3629], ["Mo", "1b", 0.5675, 0.5, 0.8664], ["S", "1a", 0.4915, 0, 0.0744], ["S", "1a", 0.9918, 0, 0.7627], ["S", "1b", 0.0808, 0.5, 0.9727], ["S", "1b", 0.1413, 0.5, 0.2595], ["S", "1b", 0.6482, 0.5, 0.5766], ["O", "1a", 0.0113, 0, 0.3454], ["O", "1a", 0.0686, 0, 0.865], ["O", "1a", 0.2913, 0, 0.0793], ["O", "1a", 0.3544, 0, 0.297], ["O", "1a", 0.4232, 0, 0.6935], ["O", "1a", 0.5095, 0, 0.4899], ["O", "1a", 0.559, 0, 0.9709], ["O", "1a", 0.7927, 0, 0.7607], ["O", "1a", 0.8548, 0, 0.538], ["O", "1a", 0.9251, 0, 0.1336], ["O", "1b", 0.0857, 0.5, 0.365], ["O", "1b", 0.1213, 0.5, 0.8649], ["O", "1b", 0.2095, 0.5, 0.6485], ["O", "1b", 0.2555, 0.5, 0.0269], ["O", "1b", 0.3412, 0.5, 0.2493], ["O", "1b", 0.5844, 0.5, 0.472], ["O", "1b", 0.6121, 0.5, 0.995], ["O", "1b", 0.7072, 0.5, 0.1917], ["O", "1b", 0.7745, 0.5, 0.8027], ["O", "1b", 0.8471, 0.5, 0.5845], ["O", "2c", 0.0601, 0.1773, 0.7098], ["O", "2c", 0.0677, 0.3227, 0.209], ["O", "2c", 0.1842, 0.2178, 0.5058], ["O", "2c", 0.4468, 0.2821, 0.832], ["O", "2c", 0.5611, 0.1766, 0.1272], ["O", "2c", 0.5748, 0.3234, 0.6284], ["O", "2c", 0.6855, 0.2173, 0.332], ["O", "2c", 0.9731, 0.3214, 0.0009]], "relaxed_in": "r²SCAN", "starting_structure": "a calculated one from the Materials Project"}, "ground_state": {"method": "r²SCAN", "program": "dft", "energy_above_hull_meV_per_atom": 10, "band_gap_eV": 0.5, "magnetic_order": "ferrimagnetic"}, "notes_on_the_results": {"notes": ["The valence top is in the majority spin, and the conduction bottom in the other.", "The remaining notes are on the crystal's structure and ground state.", "In its magnetic order, a distortion shifts atoms by up to 0.07 Å, which is averaged out in the structure that is given."]}, "run_times": {"this_property": ["HSE06 single point with band energies (56 atoms, 12 k-points, bands at 7 k-points, spin-polarised): 3.5 min on 32 vCPUs (AMD EPYC)."]}}